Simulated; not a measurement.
{"formula": "Cu3Cr2O8", "space_group": "P-1", "property": "magnetic ordering temperature, exchange couplings and magnons", "method": {"name": "r²SCAN linear response, with a classical Monte Carlo", "program": "The DFT code and UppASD 6.0.2", "known_error": "On insulators it came within a fifth of the measured ordering temperature for 10 of 16 in our first test, but within a quarter for only 3 of 11 in a second, where it gave 0.5 to 5 times the measured one."}, "notes": ["The spins are turned slightly, with all the electrons free to relax, and the energy is mapped on E = −Σ J e·e over pairs of unit vectors, so a positive J favours parallel spins.", "The response is on a k-mesh of 630 points, with 142 empty bands and a smearing of 0.1 eV.", "The response leaves out the U with which the crystal was relaxed.", "The Curie–Weiss temperature is much rougher than an ordering temperature, and can have the wrong sign where couplings compete.", "An element's sites are numbered as they come in the structure.", "The remaining notes are on the crystal's structure and ground state.", "In our tests on ten oxides and oxychlorides of divalent Cu, the gap in r²SCAN with a U missed measured ones by 0.4 eV on average, and was from 1.0 too narrow to 0.4 too wide.", "r²SCAN+U can choose the wrong magnetic order, or give one to a crystal that really has none."], "caution": "Some of these results are doubtful; see the notes after them.", "values": {"curie_temperature_K": null}, "structure": {"cell": {"a": 5.109, "b": 5.332, "c": 6.427, "alpha": 71.22, "beta": 89.05, "gamma": 68.64}, "sites": [["Cu", "1a", 0, 0, 0], ["Cu", "2i", 0.2892, 0.2226, 0.3116], ["Cr", "2i", 0.3606, 0.3607, 0.7801], ["O", "2i", 0.1273, 0.6861, 0.6712], ["O", "2i", 0.2371, 0.2059, 0.0199], ["O", "2i", 0.3124, 0.6404, 0.1738], ["O", "2i", 0.3746, 0.1559, 0.6182]], "relaxed_in": "r²SCAN+U (U = 3 eV on Cu and 1 eV on Cr)", "starting_structure": "a calculated one from the Open Quantum Materials Database"}, "ground_state": {"method": "r²SCAN+U", "program": "dft", "energy_above_hull_meV_per_atom": 57, "magnetic_order": "ferrimagnetic"}, "notes_on_the_results": {"notes": ["Since this calculation closes the gap, none of the figures below is given as a value.", "In this calculation it is a metal, although the ground state has a gap, so what follows are a metal's couplings and may be far from the insulator's. Its spins are Cr 0.50 μB, with what they induce around them. The moments on Cu1 (0.48 μB) and Cu2 (0.50 μB) count as induced, and not as spins.", "The chief couplings in meV, each with the first atom's number of such neighbours: Cr–Cr +6.97 (1 at 3.74 Å), +3.34 (1 at 3.89 Å), +5.32 (1 at 4.07 Å), +5.39 (1 at 4.66 Å), +7.24 (1 at 4.71 Å), +4.98 (2 at 5.11 Å).", "All of one atom's couplings add up to: Cr +62.1 meV. The model fades them out between 7 and 14 Å, and each sum is of the faded ones, though the chief couplings are given whole. Couplings that aren't listed change these sums markedly.", "In the model this order is stable against every small turn, so no spiral, canting or other order lies lower.", "In a classical Monte Carlo (UppASD) it orders at 197 K, against 240 K in mean field. Moments this small change their size as they turn, which the model leaves out, so the temperatures may be wrong by a factor of two or more. The Curie–Weiss temperature is +240 K.", "Magnons, by UppASD's linear spin-wave theory without anisotropy: their band is 317 meV wide, and the stiffness D of ħω = Dq² is 1140 meV Å², the geometric mean of three principal values that run from 650 to 1700. That is an exchange stiffness A of 3.0 pJ/m. The higher magnons would be broadened by the electrons' spin flips."]}, "run_times": {"this_property": ["r²SCAN single point (13 atoms, 112 k-points, spin-polarised, light settings): 26 s on 16 vCPUs (AMD EPYC).", "r²SCAN single point with exchange couplings (13 atoms, 630 k-points, spin-polarised): 2.0 h on 16 vCPUs (AMD EPYC).", "UppASD, classical Heisenberg Monte Carlo temperature scan with the model's ground state and spin waves (2 spins and 154 couplings per cell, supercells of some thousands of spins): 22 s on 16 vCPUs (AMD EPYC).", "Together these used 32 vCPU-hours."]}}